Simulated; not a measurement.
{"formula": "Ba(BF4)(PF6)", "space_group": "P-62m", "property": "electric field gradients and quadrupole couplings", "method": {"name": "r²SCAN", "program": "dft", "known_error": "In our tests on 74 crystals, 83 quadrupole couplings of various elements lay typically 10% from the measured ones, and within 25% four times in five, though small ones can be far off."}, "notes": ["The gradients are for atoms at rest. Vzz is the tensor's principal value of largest size. A coupling is the size of eQVzz/h, for the isotope's tabulated quadrupole moment Q (Stone, IAEA, INDC(NDS)-0833, 2021). A site's number counts its element's sites in the structure's order.", "The remaining notes are on the crystal's structure and ground state.", "The gap of a halide in r²SCAN is typically 25 to 35% too narrow, by our tests."], "structure": {"cell": {"a": 10.407, "c": 6.171}, "sites": [["Ba", "1a", 0, 0, 0], ["Ba", "2d", "1/3", "2/3", 0.5], ["B", "3g", 0.2486, 0, 0.5], ["P", "3f", 0.5623, 0, 0], ["F", "3f", 0.4098, 0, 0], ["F", "3f", 0.7174, 0, 0], ["F", "6i", 0.1717, 0, 0.3148], ["F", "6k", 0.1264, 0.39, 0.5], ["F", "12l", 0.1276, 0.6276, 0.1861]], "relaxed_in": "r²SCAN", "starting_structure": "a calculated one from the Materials Project"}, "values": {"sites": {"Ba1": {"Vzz_1e21_V_per_m2": -12.4, "asymmetry": 0.0, "isotope": "137Ba", "quadrupole_coupling_size_MHz": 70.9, "highest_NQR_line_MHz": 35.4}, "Ba2": {"Vzz_1e21_V_per_m2": 6.76, "asymmetry": 0.0, "isotope": "137Ba", "quadrupole_coupling_size_MHz": 38.6, "highest_NQR_line_MHz": 19.3}, "B": {"Vzz_1e21_V_per_m2": 0.075, "asymmetry": 0.75, "Vzz_axis": "at right angles to c", "isotope": "11B", "quadrupole_coupling_size_MHz": 0.074, "highest_NQR_line_MHz": 0.04}, "P": {"Vzz_1e21_V_per_m2": -1.77, "asymmetry": 0.01}, "F1": {"Vzz_1e21_V_per_m2": 19.8, "asymmetry": 0.0}, "F2": {"Vzz_1e21_V_per_m2": 20.5, "asymmetry": 0.0}, "F3": {"Vzz_1e21_V_per_m2": 15.5, "asymmetry": 0.01}, "F4": {"Vzz_1e21_V_per_m2": 15.4, "asymmetry": 0.03}, "F5": {"Vzz_1e21_V_per_m2": 19.7, "asymmetry": 0.05}}}, "ground_state": {"method": "r²SCAN", "program": "dft", "energy_above_hull_meV_per_atom": 0, "magnetic_order": "none"}, "notes_on_the_results": {"notes": ["By Löwdin's projections, B's p orbital along the axis of Vzz holds 0.50 electrons, and the two across it 0.51 each on average. These counts move charge from anions to cations, so they compare only between sites with like neighbours, and to about 0.03 electron. In our tests an imbalance of under 0.2 electron followed the gradient poorly."]}, "run_times": {"this_property": ["r²SCAN single point with electric field gradients (39 atoms, 96 k-points): 18 s on 16 vCPUs (AMD EPYC).", "r²SCAN single point (39 atoms, 96 k-points): 28 s on 16 vCPUs (AMD EPYC).", "Together these used 12 vCPU-minutes."]}}